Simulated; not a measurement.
{"reaction": "ZnH(OtBu) → ZnH(OH) + Me2C=CH2", "what": "Loss of an alkene from OtBu in (tert-butoxo)hydridozinc, in the gas", "ligands": {"OtBu": "tert-butoxo", "OH": "hydroxo"}, "about": "Each species is calculated as one uncharged molecule in vacuum, in its lowest form found, whatever its form in a real solid, liquid or vapour. Molecules are chosen to fill series, and some have never been made.", "series": ["Loss of an alkene from OtBu in MH(OtBu), in the gas", "Loss of an alkene from X in ZnHX, in the gas", "Loss of an alkene from OtBu in Zn(OtBu)Z, in the gas"], "method": {"program": "The DFT code, in Gaussian basis sets, with all electrons and scalar relativity (X2C).", "structures": "Shapes, conformers and spins were searched with the learned potential OrbMol-v2. The lowest few of each spin were then relaxed in PBE0-D3(BJ), which also gave the harmonic vibrations. That used x2c-TZVPPall on C and H, and the energies' basis on other atoms.", "energies": "Single points on those structures, each with a search for lower electronic states, in x2c-TZVPPall (quadruple zeta from K on) with added diffuse functions, and with no counterpoise correction. Open shells are unrestricted, and so is a singlet where that lowers it. Each species has the spin that is lowest in ωB97M-V, which is the main method. ωB97M(2) is a double hybrid.", "CCSD(T)": "On restricted Hartree–Fock orbitals, in x2c-TZVPPall, plus MP2's change on going to x2c-QZVPPall with added diffuse functions. Hf to Hg instead have cc-pwCVTZ-PP and cc-pwCVQZ-PP, with core potentials. The valence is correlated, with any shells just under it, and the rest is frozen. It isn't extrapolated to a complete basis.", "thermal_terms": "An ideal gas at 1 bar, of rigid rotors with PBE0-D3(BJ)'s unscaled harmonic vibrations. The entropy of modes under about 100 cm⁻¹ is damped by Grimme's formula. Only one conformer counts, so entropies and free energies of floppy molecules are rough. All the methods share these terms, and the spin–orbit shift.", "charges_and_bond_orders": "Intrinsic charges and spin populations come from the DFT code's own form of intrinsic atomic orbitals, and bond orders are Wiberg–Mayer indices in similar orbitals.", "spin_orbit_coupling": "Only degenerate radicals' first-order lowering is counted, from their PBE0 orbitals, or for a free atom from the DFT code's built-in PBE atom."}, "check_against_measurements": "This kind of step is unchecked, as the check had no such case. On 16 measured enthalpies of reductive elimination (of H2, CH4, SiH4 or a halogen, mostly from groups 13 and 14), ωB97M-V is off by a mean of 11 kJ/mol (3.7%), and passes the marks that were set beforehand.", "check_of_the_search": "Of 139 random reactions that were searched again, with 2.5 times the effort and other random starts, 0 of 263 species and 2 of 32 saddles came out over 4 kJ/mol lower. The largest fall in a barrier was 41 kJ/mol (13%). The reaction enthalpies moved by a mean of 0.1 kJ/mol (0.04%). That leaves out 1 whose repeat hadn't ended.", "products_less_reactants": {"enthalpy_at_298_K_kJ_per_mol": {"ωB97M-V": 55.9, "PBE0-D3(BJ)": 60.9, "r²SCAN-D4": 60.1, "ωB97M(2)": 60.9, "CCSD(T)": 63.0}, "agreement": "The 5 values agree on its sign. They span 7 kJ/mol, or 13% of ωB97M-V's.", "its_parts_kJ_per_mol": {"ωB97M-V electronic energy": 65.1, "spin–orbit shift": 0.0, "PBE0-D3(BJ) zero-point energy": -12.4, "heating to 298 K": 3.2}, "PBE0-D3(BJ)_entropy_at_298_K_J_per_mol_K": 167, "ωB97M-V_Gibbs_energy_at_1_bar_kJ_per_mol": {"298 K": 6, "500 K": -29, "700 K": -64}, "D3(BJ)_dispersion's_part_of_PBE0's_value_kJ_per_mol": 10.7}, "barrier": {"path": "One step, in the reactant's spin, in which a hydrogen moves from the alkyl group's second carbon to the ligand's donor atom, whose bond to that group breaks. No other mechanism was searched, and one may be faster.", "search": "It's the lowest found in 24 tries with the learned potential OrbMol-v2, refined in PBE0-D3(BJ). It was followed downhill to both sides in PBE0-D3(BJ) too.", "check_against_measurements": "This kind of step is unchecked, as the check had no such case. A check on 9 measured activation energies (of β-hydride elimination from alkyls of B, Al and Ga, and of the decay of SiH4, Si2H6 and GeH4) missed its marks, as only 5 gave a saddle in PBE0. With ωB97M-V added for such saddles, 9 of the same cases give one, and ωB97M-V is off by a mean of 10 kJ/mol (6.3%), and most on Si2H6, whose saddle lies under its products. Its changes between like molecules are 83% off, and too few are clear for a verdict.", "from_the_separate_reactants_to_the_saddle_without_tunnelling": {"enthalpy_at_298_K_kJ_per_mol": {"ωB97M-V": 251.6, "PBE0-D3(BJ)": 243.4, "r²SCAN-D4": 228.1, "ωB97M(2)": 250.8, "CCSD(T)": 256.9}, "agreement": "The 5 values agree on its sign. They span 29 kJ/mol, or 11% of ωB97M-V's.", "its_parts_kJ_per_mol": {"ωB97M-V electronic energy": 270.7, "spin–orbit shift": 0.0, "PBE0-D3(BJ) zero-point energy": -20.0, "heating to 298 K": 0.9}, "PBE0-D3(BJ)_entropy_at_298_K_J_per_mol_K": 13, "ωB97M-V_Gibbs_energy_at_1_bar_kJ_per_mol": {"298 K": 248, "500 K": 245, "700 K": 242}, "D3(BJ)_dispersion's_part_of_PBE0's_value_kJ_per_mol": 0.8}, "saddle_in_PBE0-D3(BJ)": {"imaginary_wavenumber_cm⁻¹": 1828, "breaking": [{"bond": "C–H", "length_Å": 1.351, "order": 0.44}, {"bond": "O–C", "length_Å": 1.943, "order": 0.41}], "forming": [{"bond": "O–H", "length_Å": 1.272, "order": 0.36}], "moving_hydrogen's_intrinsic_charge_e": 0.33, "centre's_intrinsic_charge_e": 1.18, "atoms_Å": "Zn 0.000 0.000 0.000; H -0.129 -1.087 1.032; C 2.629 2.226 -1.591; C 1.256 2.701 -1.928; C 0.727 2.446 -3.221; C 0.724 3.841 -1.127; O 0.161 1.261 -1.219; H 2.777 2.123 -0.516; H 2.846 1.278 -2.080; H 3.345 2.968 -1.961; H 0.111 1.509 -2.466; H 1.381 1.977 -3.948; H 0.002 3.149 -3.615; H -0.342 3.973 -1.303; H 1.239 4.753 -1.450; H 0.899 3.709 -0.061"}}, "rates": {"method": "Transition-state theory for this one path, with no tunnelling or recrossing. It's capped where the step or its reverse would outrun the collisions of hard spheres 5 Å across. It's the forward rate alone, in the high-pressure limit, so a small molecule at a reactor's pressure can be far slower, and a surface far faster. The rates aren't checked against measurements, and an error of 10 kJ/mol changes one 8-fold at 300 °C. The methods share their entropies, whose error can be tenfold too, and isn't in the spread.", "200 °C": {"log10_of_the_rate_per_s": {"ωB97M-V": -14.1, "PBE0-D3(BJ)": -13.2, "r²SCAN-D4": -11.5, "ωB97M(2)": -14.0, "CCSD(T)": -14.7}, "spread_across_methods_in_powers_of_ten": 3.2, "in_ωB97M-V": {"set_by": "the saddle", "ΔH_kJ_per_mol": 252, "log10_of_the_prefactor_of_exp(−ΔH/RT)_per_s": 13.8}}, "300 °C": {"log10_of_the_rate_per_s": {"ωB97M-V": -9.1, "PBE0-D3(BJ)": -8.4, "r²SCAN-D4": -7.0, "ωB97M(2)": -9.1, "CCSD(T)": -9.6}, "spread_across_methods_in_powers_of_ten": 2.6, "in_ωB97M-V": {"set_by": "the saddle", "ΔH_kJ_per_mol": 252, "log10_of_the_prefactor_of_exp(−ΔH/RT)_per_s": 13.9}}, "400 °C": {"log10_of_the_rate_per_s": {"ωB97M-V": -5.7, "PBE0-D3(BJ)": -5.0, "r²SCAN-D4": -3.8, "ωB97M(2)": -5.6, "CCSD(T)": -6.1}, "spread_across_methods_in_powers_of_ten": 2.2, "in_ωB97M-V": {"set_by": "the saddle", "ΔH_kJ_per_mol": 253, "log10_of_the_prefactor_of_exp(−ΔH/RT)_per_s": 13.9}}}, "species": [{"species": "ZnH(OtBu)", "name": "(tert-butoxo)hydridozinc", "formula": "C4H10OZn", "spin": "singlet", "starts_relaxed": {"by the learned potential": 32, "by DFT, until clearly higher": 2}, "in_PBE0-D3(BJ)": {"bonds_to_the_centre": [{"ligand": "H", "count": 1, "distances_Å": {"Zn–H": 1.497}, "bond_order": 0.67, "relaxed_force_constant_N_per_m": 242, "ligand's_intrinsic_charge_e": -0.44}, {"ligand": "OtBu", "count": 1, "distances_Å": {"Zn–O": 1.764}, "bond_order": 0.38, "relaxed_force_constant_N_per_m": 342, "ligand's_intrinsic_charge_e": -0.75}], "angles_degrees": {"H–Zn–O": [175]}, "centre's_charge_e": {"intrinsic": 1.2, "Bader": 0.94}, "dipole_moment_D": 0.95, "highest_filled_level_eV": -7.31, "orbital_gap_eV": 6.85, "zero_point_energy_kJ_per_mol": 345.8, "entropy_at_298_K_J_per_mol_K": 374, "strongest_harmonic_infrared_bands_[cm⁻¹,km/mol]": [[497, 68], [1018, 115], [1230, 145], [2038, 108], [3104, 75]], "atoms_Å": "Zn 0.000 0.000 0.000; H -0.261 -0.152 -1.466; C 0.843 0.209 3.991; C 0.759 -0.566 2.682; C -0.189 -1.750 2.837; C 2.144 -1.057 2.277; O 0.258 0.328 1.714; H -0.146 0.577 4.269; H 1.506 1.067 3.873; H 1.223 -0.418 4.800; H 0.144 -2.434 3.621; H -0.249 -2.318 1.903; H -1.190 -1.396 3.088; H 2.091 -1.624 1.341; H 2.580 -1.710 3.036; H 2.812 -0.207 2.126"}}, {"species": "ZnH(OH)", "name": "hydrido(hydroxo)zinc", "formula": "H2OZn", "spin": "singlet", "starts_relaxed": {"by the learned potential": 24, "by DFT, until clearly higher": 3}, "in_PBE0-D3(BJ)": {"bonds_to_the_centre": [{"ligand": "H", "count": 1, "distances_Å": {"Zn–H": 1.496}, "bond_order": 0.68, "relaxed_force_constant_N_per_m": 244, "ligand's_intrinsic_charge_e": -0.44}, {"ligand": "OH", "count": 1, "distances_Å": {"Zn–O": 1.765}, "bond_order": 0.4, "relaxed_force_constant_N_per_m": 359, "ligand's_intrinsic_charge_e": -0.76}], "angles_degrees": {"H–Zn–O": [176]}, "centre's_charge_e": {"intrinsic": 1.2, "Bader": 0.94}, "dipole_moment_D": 1.47, "highest_filled_level_eV": -8.3, "orbital_gap_eV": 7.69, "zero_point_energy_kJ_per_mol": 50.2, "entropy_at_298_K_J_per_mol_K": 251, "strongest_harmonic_infrared_bands_[cm⁻¹,km/mol]": [[486, 65], [500, 57], [683, 96], [744, 53], [2044, 79]], "atoms_Å": "Zn 0.000 0.000 0.000; H -0.457 0.548 -1.314; O 0.541 -0.758 1.499; H 0.675 -0.186 2.254"}}, {"species": "Me2C=CH2", "name": "isobutene", "formula": "C4H8", "smiles": "C=C(C)C", "spin": "singlet"}], "run_times": ["search over shapes, conformers and spins, with the learned potential OrbMol-v2, 3 runs (4 to 16 atoms): 18 to 76 s each on 4 vCPUs (AMD EPYC, Intel Xeon).", "PBE0-D3(BJ) relaxations and vibrations, in the DFT code (16 atoms): 127 s on 8 vCPUs (AMD EPYC).", "single points in four functionals, with PBE0's charges and bond orders, in the DFT code, 2 runs (16 atoms): 87 s each on 8 vCPUs (AMD EPYC).", "PBE0-D3(BJ) relaxations and vibrations, in the DFT code, 2 runs (4 to 12 atoms): 16 to 68 s each on 4 vCPUs (AMD EPYC).", "single points in four functionals, with PBE0's charges and bond orders, in the DFT code, 2 runs (4 to 12 atoms): 28 to 53 s each on 4 vCPUs (AMD EPYC).", "CCSD(T) in a triple-zeta basis, and MP2 in a quadruple-zeta one, in the DFT code, 2 runs (16 atoms): 179 to 229 s each on 16 vCPUs (AMD EPYC).", "CCSD(T) in a triple-zeta basis, and MP2 in a quadruple-zeta one, in the DFT code (4 atoms): 15 s on 4 vCPUs (AMD EPYC).", "CCSD(T) in a triple-zeta basis, and MP2 in a quadruple-zeta one, in the DFT code (12 atoms): 16 s on 8 vCPUs (AMD EPYC).", "search for the saddle point, with the learned potential OrbMol-v2 (16 atoms): 153 s on 4 vCPUs (AMD EPYC).", "PBE0-D3(BJ) saddle search and vibrations, in the DFT code (16 atoms): 236 s on 8 vCPUs (AMD EPYC)."]}